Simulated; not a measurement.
{"formula": "Tl2MnAs2S5", "space_group": "Cmce", "property": "Bader charges", "method": {"name": "r²SCAN, with Bader's analysis of the density", "program": "our DFT code", "known_error": "In our tests on over 100 crystals, our DFT code's and VASP's mean charges of an element differed by 0.01 e in the median, and by about 0.3 e at most, in perchlorates, where our DFT code's match a calculation with all the electrons."}, "notes": ["Sites are numbered by element in the order of the structure's list, and are given only where an element's atoms differ by 0.05 e or more.", "A Bader charge is not an oxidation state: in a salt it's usually smaller, and in an alloy it also counts how the atoms share the space.", "Our own script averages the atoms' charges, and gives any maximum of the density on a bond between two like atoms of a non-metal or metalloid to those atoms.", "The values leave out spin–orbit coupling.", "The remaining notes are on the crystal's structure and ground state.", "r²SCAN can choose the wrong magnetic order, or give one to a crystal that really has none."], "caution": "The crystal's structure or ground state is in some doubt; see the notes after the results.", "values": {"mean_charges_e": {"Tl": 0.6, "Mn": 1.29, "As": 0.8, "S": -0.82}, "charges_of_unlike_sites_e": {"S1": -0.66, "S2": -0.89, "S3": -0.83}, "mean_basin_volumes_Å3": {"Tl": 31.9, "Mn": 12.0, "As": 21.3, "S": 26.5}}, "structure": {"cell": {"a": 15.489, "b": 7.672, "c": 16.892}, "sites": [["Tl", "8d", 0.1474, 0, 0], ["Tl", "8f", 0, 0.0931, 0.1785], ["Mn", "8e", 0.25, 0.1503, 0.25], ["As", "16g", 0.1158, 0.0288, 0.6071], ["S", "8f", 0, 0.1598, 0.3807], ["S", "16g", 0.1354, 0.1039, 0.7355], ["S", "16g", 0.2195, 0.171, 0.3984]], "relaxed_in": "r²SCAN", "starting_structure": "a measured one from the Crystallography Open Database"}, "ground_state": {"method": "r²SCAN", "program": "our DFT code", "energy_above_hull_meV_per_atom": 6, "magnetic_order": "antiferromagnetic"}, "notes_on_the_results": {"notes": ["The remaining notes are on the crystal's structure and ground state.", "Without a U, the gap in r²SCAN of a compound with moments on an open d shell can be several times too narrow."]}, "run_times": {"this_property": ["Our DFT code, r²SCAN single point with Bader charges (40 atoms, 48 k-points, spin-polarised): 2.6 min on 16 vCPUs (AMD EPYC)."]}}